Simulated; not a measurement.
{"formula": "Sr2ZnBiP", "space_group": "P2_1/m", "property": "band gap under pressure", "method": {"name": "r²SCAN+rVV10, from cells of slightly less and more volume with the shape and atoms relaxed, at 0 K", "program": "dft", "known_error": "In our tests of r²SCAN on nine mostly stiff crystals without moments, the gap's dE/d ln V was on average 1.0 eV from the measured one and its dE/dP 7 meV per GPa, though a soft crystal's error per GPa can be many times that."}, "notes": ["The slopes leave out spin–orbit coupling, which can change them.", "The remaining notes are on the crystal's structure and ground state.", "Without spin–orbit coupling, the gap in r²SCAN+rVV10 of a compound of Pb, Bi or Po can be far wider than the real one, as it is in PbTe and Bi₂Te₃.", "With spin–orbit coupling a gap in r²SCAN+rVV10 is usually too narrow, so it needn't be nearer the real one than the gap without."], "structure": {"cell": {"a": 7.585, "b": 4.484, "c": 9.378, "beta": 106.74}, "sites": [["Sr", "2e", 0.1946, 0.25, 0.3932], ["Sr", "2e", 0.2259, 0.25, 0.9733], ["Zn", "2e", 0.5191, 0.25, 0.74], ["Bi", "2e", 0.6938, 0.25, 0.3014], ["P", "2e", 0.8286, 0.25, 0.8235]], "relaxed_in": "r²SCAN+rVV10", "starting_structure": "a calculated one from the Alexandria database"}, "values": {"gap_slope_with_pressure_meV_per_GPa": -44.3, "gap_slope_with_log_volume_eV": 1.55, "least_direct_gap_slope_with_log_volume_eV": -2.6, "hydrostatic_bulk_modulus_GPa": 35.1}, "ground_state": {"method": "r²SCAN+rVV10", "program": "dft", "energy_above_hull_meV_per_atom": 3, "band_gap_eV": 0.57, "band_gap_with_spin_orbit_eV": 0.43, "magnetic_order": "none"}, "notes_on_the_results": {"notes": ["With 2% less and more volume (steps of 0.02 in ln V), and the shape and atoms relaxed, the pressure changes by +0.73 and −0.68 GPa, which is a bulk modulus of 35.1 GPa. Each 1% of volume changes a by 0.45%, b by 0.18% and c by 0.44%, and the angles too.", "The r²SCAN+rVV10 gap changes by −32 meV when squeezed and by +30 meV when stretched, so dE/d ln V is 1.55 eV and dE/dP is −44.3 meV per GPa.", "The least direct gap changes by +52 meV when squeezed and by −51 meV when stretched, so its dE/d ln V is −2.60 eV and its dE/dP is 74.0 meV per GPa."]}, "run_times": {"this_property": ["r²SCAN+rVV10 relaxation in a fixed cell, 9 runs (10 atoms, 120 k-points): from 10 s (1 step) to 22 s (4 steps) on 16 vCPUs (AMD EPYC), summing to 2.4 min.", "r²SCAN+rVV10 single point with band energies, 3 runs (10 atoms, 72 k-points): from 9 s (bands at 63 k-points) to 10 s (bands at 49 k-points) on 16 vCPUs (AMD EPYC), summing to 29 s.", "Together these used 46 vCPU-minutes."]}}